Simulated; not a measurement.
{"formula": "Na2NiH5", "space_group": "P4/mmm", "property": "electric field gradients and quadrupole couplings", "method": {"name": "r²SCAN", "program": "dft", "known_error": "In our tests on 74 crystals, 83 quadrupole couplings of various elements lay typically 10% from the measured ones, and within 25% four times in five, though small ones can be far off."}, "notes": ["The gradients are for atoms at rest. Vzz is the tensor's principal value of largest size. A coupling is the size of eQVzz/h, for the isotope's tabulated quadrupole moment Q (Stone, IAEA, INDC(NDS)-0833, 2021). A site's number counts its element's sites in the structure's order.", "Our tests had no ²H."], "caution": "Some of these results are doubtful; see the notes after them.", "structure": {"cell": {"a": 4.977, "c": 3.332}, "sites": [["Na", "2e", 0, 0.5, 0.5], ["Ni", "1a", 0, 0, 0], ["H", "1b", 0, 0, 0.5], ["H", "4j", 0.2159, 0.2159, 0]], "relaxed_in": "r²SCAN", "starting_structure": "a calculated one, made by putting other elements into a structure from the Materials Project or the Crystallography Open Database and relaxing it with the learned potential PET-OMat"}, "values": {"sites": {"Na": {"Vzz_1e21_V_per_m2": 1.69, "asymmetry": 0.37, "Vzz_axis": "at right angles to c", "isotope": "23Na", "quadrupole_coupling_size_MHz": 4.25, "highest_NQR_line_MHz": 2.18}, "Ni": {"Vzz_1e21_V_per_m2": null}, "H1": {"Vzz_1e21_V_per_m2": 0.88, "asymmetry": 0.0, "isotope": "2H", "quadrupole_coupling_size_MHz": 0.061, "highest_NQR_line_MHz": 0.045}, "H2": {"Vzz_1e21_V_per_m2": 0.98, "asymmetry": 0.03, "isotope": "2H", "quadrupole_coupling_size_MHz": 0.067, "highest_NQR_line_MHz": 0.051}}}, "ground_state": {"method": "r²SCAN", "program": "dft", "energy_above_hull_meV_per_atom": 0, "magnetic_order": "none"}, "notes_on_the_results": {"notes": ["In 10²¹ V/m², Vzz comes out as −0.35 (asymmetry 0.00) at Ni. That isn't given as a value, since it changes much with the k-points.", "At H1 and H2, a coarser mesh of k-points may change the gradient by up to a quarter, or by 0.04 × 10²¹ V/m² where it is small."]}, "run_times": {"this_property": ["r²SCAN single point with electric field gradients (8 atoms, 4,608 k-points): 9 s on 16 vCPUs (Intel Xeon).", "r²SCAN single point with electric field gradients (8 atoms, 2,106 k-points): 20 s on 4 vCPUs (Intel Xeon).", "Together these used 3.7 vCPU-minutes."]}}